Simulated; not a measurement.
{"formula": "MnZn5", "space_group": "Cmmm", "property": "altermagnetism and spin splitting", "method": {"name": "r²SCAN", "program": "dft", "known_error": "Its classing of a given order agreed with a second analysis for all 137 antiferromagnets in our tests, so it is as sure as the calculated order and structure."}, "notes": ["The remaining notes are on the crystal's structure and ground state.", "A non-collinear magnetic order, of which none was calculated, may be lower.", "r²SCAN can give a metal moments that are too large, or that the real one lacks, and can choose the wrong order."], "caution": "The crystal's structure or ground state is in some doubt; see the notes after the results.", "structure": {"cell": {"a": 3.804, "b": 11.488, "c": 3.83}, "sites": [["Mn", "2a", 0, 0, 0], ["Zn", "2c", 0.5, 0, 0.5], ["Zn", "4i", 0, 0.3305, 0], ["Zn", "4j", 0, 0.1644, 0.5]], "relaxed_in": "r²SCAN", "starting_structure": "a calculated one from the Alexandria database"}, "values": {"is_altermagnet": false, "largest_spin_moment_within_a_sphere_μB": 3.57}, "ground_state": {"method": "r²SCAN", "program": "dft", "energy_above_hull_meV_per_atom": 8, "magnetic_order": "antiferromagnetic"}, "notes_on_the_results": {"notes": ["In the calculated order, spins are parallel out to 3.80 Å, and opposed in all of the Mn–Mn pairs at 3.83 Å and in all at 5.40 Å. The real crystal's pattern can be another.", "It isn't an altermagnet, since a translation takes one spin's atoms to the other's, which makes the two spins' bands the same at every k-point. None of the orders that were searched is one.", "The remaining notes are on the crystal's structure and ground state.", "Against the structure on which the magnetic orders were first compared, the lowest one's relaxation strains the crystal by up to 1.3%."]}}